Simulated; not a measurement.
{"formula": "CsYCdSe3", "space_group": "Cmcm", "property": "an insulator's gap by self-consistent GW, with excitons in the screening", "method": {"name": "QSGW with the vertex, starting from the crystal as relaxed in r²SCAN+rVV10", "program": "VASP 6.6.1; our DFT code", "as_run": ["QSGW with the vertex, by VASP on top of our DFT code's G₀W₀, on the structure that r²SCAN+rVV10 relaxed in our DFT code, without spin–orbit coupling or phonons. Starting from HSE06, the levels and orbitals are iterated in both G and the screening, first plainly and then with the attraction between electrons and holes in the screening."], "by_quantity": ["band gap, least direct gap: QSGW with the vertex"], "in_general": "Quasiparticle self-consistent GW, with a vertex that adds the attraction between electrons and holes to its screening, and so removes most of plain QSGW's excess. A like method missed measured gaps by 0.3 eV on average over 101 crystals (Großmann and colleagues, 2025). Spin–orbit coupling and phonons, which both narrow gaps, are left out. Our DFT code calculates the first step and VASP the further cycles. Our own scripts extrapolate the first step in plane waves and k-points, add the cycles' change, corrected for their coarse mesh, and interpolate onto denser bands.", "caveats": ["The vertex's step is from 5 k-points, with 48 filled bands and 41 empty ones. The numerical error is about ±0.27 eV, its largest part from the vertex's bands and cycles."]}, "notes": ["QSGW with the vertex, by VASP on top of our DFT code's G₀W₀, on the structure that r²SCAN+rVV10 relaxed in our DFT code, without spin–orbit coupling or phonons. Starting from HSE06, the levels and orbitals are iterated in both G and the screening, first plainly and then with the attraction between electrons and holes in the screening.", "The attraction between electrons and holes makes the electrons screen more strongly, and that is what narrows the gap."], "structure": {"cell": {"a": 4.247, "b": 15.82, "c": 11.094}, "sites": [["Cs", "4c", 0, 0.2571, 0.25], ["Y", "4a", 0, 0, 0], ["Cd", "4c", 0, 0.5431, 0.25], ["Se", "4c", 0, 0.9407, 0.25], ["Se", "8f", 0, 0.379, 0.5444]], "relaxed_in": "r²SCAN+rVV10", "starting_structure": "a measured one from the Crystallography Open Database"}, "values": {"band_gap_by_QSGW_with_the_vertex_in_eV": 3.98, "least_direct_gap_by_QSGW_with_the_vertex_in_eV": 3.98}, "notes_on_the_results": {"notes": ["Band gap by QSGW with the vertex: 3.98 eV, direct, at Γ. In r²SCAN+rVV10 the conduction-band bottom lies elsewhere, at the zone-boundary point k = (0, 1, 0). Here k is in the reciprocal axes of the conventional cell.", "Between the two edge states HSE06 gives a gap of 3.14 eV, one step of GW from it gives 3.91, QSGW gives 4.27 and QSGW with the vertex gives 3.98."], "on_the_method": {"uncertainty_of_the_calculation": {"band gap": "0.27 eV"}}}, "run_times": {"this_calculation": ["Our DFT code, G₀W₀@HSE06 quasiparticle energies with their ground state, 2 runs (12 atoms, 934 bands, 100 eV screening cutoff): 34 s (10 k-points) and 2.7 min (20 k-points) on 16 vCPUs (AMD EPYC).", "Our DFT code, G₀W₀@r²SCAN quasiparticle energies with their ground state, 2 runs (12 atoms, 4 k-points): 46 s (934 bands, 100 eV screening cutoff) and 98 s (998 bands, 105 eV screening cutoff) on 4 vCPUs (AMD EPYC).", "Our DFT code, G₀W₀@r²SCAN quasiparticle energies with their ground state (12 atoms, 4 k-points, 1,882 bands, 165 eV screening cutoff): 42 s on 16 vCPUs (AMD EPYC).", "Our DFT code, G₀W₀@r²SCAN quasiparticle energies with their ground state (12 atoms, 4 k-points, 3,636 bands, 260 eV screening cutoff): 2.4 min on 60 vCPUs (AMD EPYC).", "Our DFT code, r²SCAN+rVV10 single point with band energies, 2 runs (12 atoms, 24 k-points): 9 s (bands at 2 k-points) and 13 s (bands at 8 k-points) on 4 vCPUs (AMD EPYC)."]}}